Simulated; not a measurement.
{"material": "P4/mmm TiAlN₂(001) [rock salt (100)] on Fm-3m NdSe(100)", "family": "joints between two conductors", "design": {"substrate": "NdSe", "film": "TiAlN2", "fit": 1}, "method": "One abrupt interface between two stoichiometric slabs in vacuum, at 0 K, with the film strained to the substrate. Indices are on the axes of each space group's standard setting. Each crystal was relaxed beforehand in r²SCAN+rVV10 in VASP. The learned potential PET-MAD ranked its faces and endings, and with D3 chose the arrangement, and but for magnetic metals and some other magnets set the film's thinning and inner displacements and each slab's far face, which DFT holds as they are. r²SCAN+rVV10 in our DFT code (PAW, 480 eV, dipole correction) relaxed up to 6 Å on each side of the interface, and the same atoms of each slab alone, for up to three pairs of endings. The values are those of the pair with the highest work of separation less the cost of its two cuts, which is the potential's less what the bare slabs gain in DFT.", "check_against_measurements": {"summary": "The works were compared with published values for 30 pairs. The 6 pairs of solid elements, whose values rest on estimated surface energies, were 0.27 J/m² off (root mean square), but the 24 of a metal on a carbide, nitride or boride, mostly measured as liquid drops and then raised by 28% (the median by which the solid metals' calculated surface energies exceed their liquids' measured surface tensions), were 1.3 J/m² too high on average, and their differences hardly beat predicting none (1.15 against 1.26 J/m²). The work functions of 41 faces, nearly all of elements, were 0.31 eV off, and 0.11 eV too low on average. Works between other compounds, and the distance, are unchecked. About a fifth of the library was added after this comparison: most of its magnets, ordered alloys and semimetals, every crystal of over 24 atoms, and those with Pr, Nd or a noble gas.", "properties": {"work of separation": {"bar": "missed, with an error in a change of 1.18 J/m², against a bar of 0.45 and 1.44 for predicting no change", "least_change_taken_as_resolved": "1.45 J/m²"}, "contact potential": {"bar": "missed, with an error in a change of 0.41 eV, against a bar of 0.30 and 0.82 for predicting no change", "least_change_taken_as_resolved": "0.45 eV"}}}, "warnings": ["Under this face, TiAlN₂'s ordered cell has planes with unlike shares of Al and Ti, where a random alloy's are alike. So its bare levels and the values belong to this ordering and ending, and needn't be the alloy's.", "The 4f electrons of Nd are held in the core, as for a trivalent atom, by pslibrary's PAW files with an added f projector that was set by agreement with VASP.", "TiAlN₂ is a small ordered cell, which stands for a crystal whose mixed atoms are usually disordered.", "Nothing tests how far the two crystals would react in time, or whether this interface could be grown. Other faces, endings or oxygen contents can give very different values."], "substrate": {"formula": "NdSe", "space_group": "Fm-3m", "lattice_lengths_A": [5.956, 5.956, 5.956], "face": "(100)", "cells_in_the_ending": 1, "outer_planes_before_relaxing": "NdSe, NdSe at 3.0 Å", "on_the_relaxed_bare_face": "each element's outermost atom lies at a depth of 0.0 Å for Se and 0.4 Å for Nd", "bare_work_function_eV": 2.63}, "film": {"formula": "TiAlN2", "space_group": "P4/mmm", "lattice_lengths_A": [2.923, 2.923, 4.207], "face": "(001)", "cells_in_the_ending": 1, "outer_planes_before_relaxing": "TiN, AlN at 2.1 Å", "on_the_relaxed_bare_face": "each element's outermost atom lies at a depth of 0.0 Å for N, 0.0 Å for Ti and 2.0 Å for Al", "note": "The lattice lengths are the unstrained crystal's, and the bare levels the strained film's.", "bare_work_function_eV": 1.71}, "fit": "2 cells of TiAlN₂(001) on 1 of NdSe(100), with [1-10] along [011], in 17.7 Å² and 32 atoms; the film is strained by +1.9% and +1.9% in the plane and −1.0% along its normal", "values": {"work_of_separation_J_per_m2": 1.33, "shortest_distance_across_A": 2.71, "contact_potential_eV": -0.92}, "standard_errors": {}, "definitions": {"work_of_separation_J_per_m2": "The energy to part the interface into two relaxed slabs, with the film still strained.", "shortest_distance_across_A": "The shortest distance between an atom of the substrate and one of the film.", "contact_potential_eV": "The film's work function less the substrate's, on the bare faces that join."}, "search": ["the learned potential PET-MAD, with D3's dispersion, relaxed 32 placings of 2 pairs of endings, and has a work of separation of 0.86 J/m² for this one", "NdSe ends, before relaxing and in one cell of its face, in NdSe, NdSe at 3.0 Å", "TiAlN₂ ends, before relaxing and in one cell of its face, in TiN, AlN at 2.1 Å", "TiAlN₂'s indices are on its ordered cell's axes, and its (001) is the (100) face of its parent rock salt", "the potential has no spin, and was given La in place of Nd"], "other_endings": ["in the same DFT with TiAlN₂ ending in AlN, TiN at 2.1 Å, which ranks 0.30 J/m² behind: contact potential +0.07 eV and work of separation 1.04 J/m², with a bare work function of 2.70 eV for TiAlN₂ and N–Nd nearest across (its joined cell's furthest atom, of Nd, moved 0.18 Å)"], "bonding": "shortest distance across 2.71 Å (N–Nd, the film's atom first); contacts within 1.17 times their covalent radii and 0.7 Å of both atoms' shortest: N–Nd 5.6 per nm² at 2.71 Å, Ti–Nd 5.6 per nm² at 3.40 Å", "structure": {"cell_A": [[4.212, 0.0, 0.0], [0.0, 4.212, 0.0], [0.0, 0.0, 35.84]], "symbols": "Nd Se Nd Se Nd Se Nd Se Al N Ti N Al N Ti N Al N Ti N Al N Ti N Al N Ti N Al N Ti N", "substrate_atoms": 8, "positions_from_the_learned_potential_A": [[2.1, 2.11, 6.95], [4.21, 0.01, 6.63], [4.21, 0.0, 9.82], [2.11, 2.11, 9.86], [2.1, 2.1, 12.88], [4.21, 4.2, 12.89], [4.01, 4.19, 15.93], [1.98, 2.08, 15.96], [1.26, 2.06, 29.12], [1.25, 4.16, 29.21], [1.26, 4.16, 27.08], [1.26, 2.05, 27.07], [1.26, 2.06, 25.02], [1.26, 4.16, 25.02], [1.25, 4.16, 22.97], [1.25, 2.05, 22.98], [1.25, 2.05, 20.93], [1.25, 4.16, 20.92], [1.27, 4.16, 18.92], [1.25, 2.05, 19.01], [3.36, 4.16, 29.12], [3.36, 2.05, 29.21], [3.36, 2.05, 27.08], [3.36, 4.16, 27.07], [3.36, 4.16, 25.02], [3.36, 2.06, 25.02], [3.36, 2.05, 22.96], [3.36, 4.16, 22.97], [3.36, 4.16, 20.9], [3.36, 2.06, 20.91], [3.32, 2.06, 18.84], [3.36, 4.16, 18.82]], "relaxed_positions_A": [[2.1, 2.11, 6.95], [4.21, 0.01, 6.63], [4.21, 0.0, 9.82], [2.11, 2.11, 9.86], [2.11, 2.11, 12.82], [4.21, 4.21, 12.8], [4.18, 4.21, 15.84], [2.09, 2.11, 15.72], [2.01, 2.1, 28.88], [2.0, 4.21, 28.97], [2.0, 4.21, 26.84], [2.0, 2.1, 26.83], [2.0, 2.1, 24.78], [2.0, 4.21, 24.78], [2.01, 4.21, 22.7], [2.0, 2.1, 22.72], [2.01, 2.1, 20.65], [2.0, 4.21, 20.65], [2.01, 4.21, 18.56], [2.01, 2.1, 18.72], [4.11, 4.21, 28.88], [4.11, 2.1, 28.97], [4.11, 2.1, 26.84], [4.11, 4.21, 26.83], [4.11, 4.21, 24.78], [4.11, 2.1, 24.78], [4.11, 2.1, 22.71], [4.11, 4.21, 22.72], [4.11, 4.21, 20.6], [4.11, 2.1, 20.65], [4.11, 2.1, 18.56], [4.11, 4.21, 18.55]], "largest_force_eV_per_A": 0.073}, "run_times": ["structure search with the learned potential PET-MAD and D3 (32 atoms): 122 s on 16 vCPUs (AMD EPYC).", "r²SCAN+rVV10 relaxation of a slab in our DFT code, 5 runs (8 to 32 atoms): 28 to 118 s each on 16 vCPUs (AMD EPYC, Intel Xeon).", "r²SCAN+rVV10 single point of a slab in our DFT code, 5 runs (8 to 32 atoms): 11 to 47 s each on 16 vCPUs (AMD EPYC, Intel Xeon)."]}